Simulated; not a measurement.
{"formula": "La3Ir4Ga7", "space_group": "C2/m", "property": "electric field gradients and quadrupole couplings", "method": {"name": "r²SCAN", "program": "dft", "known_error": "These runs use's own PAW data, which differ from the ground state's."}, "notes": ["The gradients are for atoms at rest. Vzz is the tensor's principal value of largest size. A coupling is the size of eQVzz/h, for the isotope's tabulated quadrupole moment Q (Stone, IAEA, INDC(NDS)-0833, 2021). A site's number counts its element's sites in the structure's order.", "Spin–orbit coupling is left out, which can move the gradients at and beside Ir. In our tests it moved some heavy elements' by next to nothing, and Bi's in Bi₂Se₃ by over half."], "caution": "Some of these results are doubtful; see the notes after them.", "values": {"sites": {"La1": {"Vzz_1e21_V_per_m2": -8.35, "asymmetry": 0.09, "isotope": "139La", "quadrupole_coupling_size_MHz": 41.6, "highest_NQR_line_MHz": 8.91}, "La2": {"Vzz_1e21_V_per_m2": 8.18, "asymmetry": 0.02, "isotope": "139La", "quadrupole_coupling_size_MHz": 40.7, "highest_NQR_line_MHz": 8.73}, "Ir1": {"Vzz_1e21_V_per_m2": 37.9, "asymmetry": 0.31, "Vzz_axis": "at 81° to its shortest bond (to Ga)", "isotope": "191Ir", "quadrupole_coupling_size_MHz": 748, "highest_NQR_line_MHz": 380}, "Ir2": {"Vzz_1e21_V_per_m2": -19.2, "asymmetry": 0.41, "Vzz_axis": "at 26° to its shortest bond (to Ga)", "isotope": "191Ir", "quadrupole_coupling_size_MHz": 380, "highest_NQR_line_MHz": 195}, "Ga1": {"Vzz_1e21_V_per_m2": -9.79, "asymmetry": 0.18, "isotope": "69Ga", "quadrupole_coupling_size_MHz": 40.5, "highest_NQR_line_MHz": 20.3}, "Ga2": {"Vzz_1e21_V_per_m2": 10.4, "asymmetry": 0.01, "isotope": "69Ga", "quadrupole_coupling_size_MHz": 42.9, "highest_NQR_line_MHz": 21.4}, "Ga3": {"Vzz_1e21_V_per_m2": 12.6, "asymmetry": 0.09, "isotope": "69Ga", "quadrupole_coupling_size_MHz": 52.1, "highest_NQR_line_MHz": 26.1}, "Ga4": {"Vzz_1e21_V_per_m2": -8.16, "asymmetry": 0.89, "isotope": "69Ga", "quadrupole_coupling_size_MHz": 33.7, "highest_NQR_line_MHz": 19.0}}}, "structure": {"cell": {"a": 16.186, "b": 4.302, "c": 9.334, "beta": 123.49}, "sites": [["La", "2a", 0, 0, 0], ["La", "4i", 0.3057, 0, 0.2855], ["Ir", "4i", 0.1108, 0, 0.8372], ["Ir", "4i", 0.3412, 0, 0.7116], ["Ga", "2c", 0, 0, 0.5], ["Ga", "4i", 0.1638, 0, 0.4321], ["Ga", "4i", 0.3309, 0, 0.9758], ["Ga", "4i", 0.4937, 0, 0.7045]], "relaxed_in": "r²SCAN", "starting_structure": "a calculated one from the Alexandria database"}, "ground_state": {"method": "r²SCAN", "program": "dft", "energy_above_hull_meV_per_atom": 94, "magnetic_order": "none"}, "notes_on_the_results": {"notes": ["By Löwdin's projections in the DFT code, Ir1's d orbitals hold 8.11 electrons, and dxy + dx²−y² − (dxz + dyz)/2 − dz² is −0.09, with z along the axis of Vzz; Ir2's d orbitals hold 8.12 electrons, and dxy + dx²−y² − (dxz + dyz)/2 − dz² is +0.06, with z along the axis of Vzz. These counts move charge from anions to cations, so they compare only between sites with like neighbours, and to about 0.03 electron. A positive imbalance makes Vzz more positive, but uneven p orbitals, which aren't counted, often outweigh it.", "The gradient at Ir1 and Ir2 is less sure than the known error says.", "At La1, La2, Ga1, Ga2, Ga3 and Ga4, a coarser mesh of k-points may change the gradient by up to a quarter, or by 0.04 × 10²¹ V/m² where it is small.", "Where the asymmetry is near 1, Vzz's sign and axis say little."]}, "run_times": {"this_property": ["r²SCAN single point with electric field gradients (14 atoms, 675 k-points): 63 s on 16 vCPUs (Intel Xeon).", "r²SCAN single point with electric field gradients on a coarser k-mesh as a check (14 atoms, 360 k-points): 1.7 min on 4 vCPUs (Intel Xeon).", "r²SCAN single point (14 atoms, 360 k-points): 23 s on 16 vCPUs (AMD EPYC).", "Together these used 30 vCPU-minutes."]}}